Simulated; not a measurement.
{"formula": "NaNiO2", "space_group": "C2/m", "property": "the elastic constants, and the bulk, shear and Young's moduli", "method": {"name": "small strains, starting from the crystal as relaxed in r²SCAN+D3", "program": "our DFT code", "run_in": "r²SCAN+D3", "as_run": ["Our DFT code strained the relaxed crystal, in r²SCAN+D3."], "in_general": "The cell is strained slightly along each independent direction, its atoms are relaxed, and the elastic constants are read from the stresses, in the ground state's own method and magnetic order. The moduli are Hill's means for a dense polycrystal at 0 K. They say how a perfect crystal gives at first, and nothing of when it yields or breaks. Our DFT code, VASP or ABINIT gives the forces and stresses, and our own scripts fit the constants to them. Outside our DFT code they also relax the atoms, and they correct VASP's stress for its cutoff."}, "notes": ["Our DFT code strained the relaxed crystal, in r²SCAN+D3."], "values": {"bulk_modulus_in_GPa": 137, "shear_modulus_in_GPa": 84, "Young's_modulus_in_GPa": 210}, "structure": {"cell": {"a": 5.305, "b": 2.815, "c": 5.516, "beta": 110.76}, "sites": [["Na", "2a", 0, 0, 0], ["Ni", "2d", 0, 0.5, 0.5], ["O", "4i", 0.2143, 0, 0.6974]], "relaxed_in": "r²SCAN+D3", "starting_structure": "a measured one from the Crystallography Open Database"}, "notes_on_the_results": {"notes": ["Elastic constants in GPa (atoms relaxed under strains of about 1%, x along a and y in the plane of a and b): C₁₁ = 230, C₁₂ = 87.3, C₁₃ = 67.7, C₂₂ = 349, C₂₃ = 77.8, C₃₃ = 222, C₄₄ = 77.0, C₅₅ = 78.4, C₆₆ = 90.3, C₁₅ = 0.2, C₂₅ = 23.3, C₃₅ = 10.8, C₄₆ = 23.8.", "A polycrystal, by Hill's mean: bulk modulus 137 GPa, shear modulus 84.1 GPa, Young's modulus 210 GPa, Poisson's ratio 0.25."]}, "run_times": {"this_calculation": ["Our DFT code, r²SCAN+D3 relaxation in a fixed cell for the elastic constants, 9 runs (4 atoms, 26×26×26 k-mesh, spin-polarised): from 1.8 min (1 step) to 13 min (3 steps) on 16 vCPUs, summing to 53 min."]}}